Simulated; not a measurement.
{"formula": "AlTiN2", "space_group": "P4/mmm", "property": "dilute substitutional solute", "of": {"solute": "B", "on_the_site_of": "N"}, "method": {"name": "r²SCAN supercell, relaxed in a fixed cell and corrected for its strain", "program": "dft", "known_error": "In pure non-magnetic metals, plain r²SCAN missed 22 measured heats of solution by 0.13 eV on average and up to 0.5, 32 changes of volume by 0.6 Å³ and up to 3.8, with transition metals' the worst, and 18 bindings with a vacancy by 0.07 eV and up to 0.2, and all three heats at saturation were 0.3 to 0.7 eV too high; no compound was checked."}, "notes": ["One atom of B took the place of one of N in a supercell of 72 atoms that repeats every 9.3 Å, and the atoms were relaxed in the fixed cell. Each of two unlike sites was calculated.", "No site between the atoms was calculated. Each relaxation kept its starting symmetry, so a lower form with less would have been missed. Zero-point motion and the entropy of vibrations are left out.", "An element's sites are numbered in the order in which the structure lists them."], "caution": "The crystal's structure or ground state is in some doubt; see the notes after the results.", "structure": {"cell": {"a": 2.927, "c": 4.204}, "sites": [["Al", "1a", 0, 0, 0], ["Ti", "1d", 0.5, 0.5, 0.5], ["N", "1b", 0, 0, 0.5], ["N", "1c", 0.5, 0.5, 0]], "relaxed_in": "r²SCAN", "starting_structure": "an ordered model of a disordered alloy, made by putting other elements into a structure from the Materials Project or the Crystallography Open Database and relaxing it with the learned potential PET-OMat"}, "values": {"replaces": "N", "site": ["N", "1b", 0, 0, 0.5], "heat_of_solution_from_its_element_eV": -0.11, "chemical_potential_of_the_replaced_atom_for_that_heat_from_its_element_eV": -2.84, "heat_of_solution_at_saturation_eV": 1.04, "change_of_volume_Å3_per_solute_atom": 3.9}, "ground_state": {"method": "r²SCAN", "program": "dft", "energy_above_hull_meV_per_atom": 267, "magnetic_order": "none"}, "notes_on_the_results": {"notes": ["Its heat of solution on N1 is −0.11 eV, counted from α-rhombohedral B (space group R-3m), so dissolving it gives off heat. That is for the growth of the host that favours the solute most, with a chemical potential, counted from the element at 0 K, of −2.84 eV for N, in equilibrium with solid AlN from the Materials Project and solid AlTi₄N₃ from the Materials Project. It would be 0.07 eV on N2. At saturation the heat on N1 is 1.04 eV, with chemical potentials, counted from the elements at 0 K, of −1.15 eV for B and −2.84 eV for N, in equilibrium with solid AlN from the Materials Project, solid TiB₂ from the Materials Project and solid AlTi₄N₃ from the Materials Project. The higher that is, the less dissolves there. The other elements' sites weren't calculated, and may be cheaper. The host lies 267 meV per atom above its competing phases, which set the chemical potentials. Its own atoms' are on average that much higher, and one element's may be several times that, which would shift the heats.", "Relaxing moves the nearest atoms: 4 Ti by 0.02 Å inwards on average; 2 Al by under 0.01 Å on average. By the cell's stress and the host's bulk modulus, each atom of B would swell the crystal by 3.9 Å³, or 44% of a mean atom's volume. For the fixed cell's strain, 0.01 eV has been taken off its energy there. No moment was put on the solute.", "The remaining notes are on the crystal's structure and ground state.", "Another structure of this formula, one from the Materials Project in space group R-3m, lies 50 meV per atom below the crystal."]}, "run_times": {"this_property": ["Choice of a supercell: 2 s on 16 vCPUs (AMD EPYC).", "r²SCAN single point, 7 runs: from 11 s (4 atoms, 4,536 k-points) to 3.1 min (72 atoms, 252 k-points) on 16 vCPUs (AMD EPYC), summing to 7.5 min.", "r²SCAN relaxation in a fixed cell, 4 runs (72 atoms, 3×3×3 k-mesh): from 29 s (4 steps) to 76 s (5 steps) on 16 vCPUs, summing to 3.0 min.", "Together these used 2.8 vCPU-hours.", "Its runs, timed or not, include those on the perfect crystal, but not any shared ones behind its elements' energies and its competing phases."]}}